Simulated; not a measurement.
{"formula": "HfCu5Au6", "space_group": "Immm", "property": "electric field gradients and quadrupole couplings", "method": {"name": "r²SCAN", "program": "dft", "known_error": "These runs use's own PAW data, which differ from the ground state's."}, "notes": ["The gradients are for atoms at rest. Vzz is the tensor's principal value of largest size. A coupling is the size of eQVzz/h, for the isotope's tabulated quadrupole moment Q (Stone, IAEA, INDC(NDS)-0833, 2021). A site's number counts its element's sites in the structure's order.", "Spin–orbit coupling is left out, which can move the gradients at and beside Hf and Au. In our tests it moved some heavy elements' by next to nothing, and Bi's in Bi₂Se₃ by over half."], "caution": "Some of these results are doubtful; see the notes after them.", "values": {"sites": {"Hf": {"Vzz_1e21_V_per_m2": 3.08, "asymmetry": 0.98, "isotope": "177Hf", "quadrupole_coupling_size_MHz": 251, "highest_NQR_line_MHz": 48.2}, "Cu1": {"Vzz_1e21_V_per_m2": -0.27, "asymmetry": 0.39, "isotope": "63Cu", "quadrupole_coupling_size_MHz": 1.43, "highest_NQR_line_MHz": 0.732}, "Cu2": {"Vzz_1e21_V_per_m2": 0.09, "asymmetry": 0.58, "isotope": "63Cu", "quadrupole_coupling_size_MHz": 0.474, "highest_NQR_line_MHz": 0.25}, "Cu3": {"Vzz_1e21_V_per_m2": -1.2, "asymmetry": 0.33, "isotope": "63Cu", "quadrupole_coupling_size_MHz": 6.38, "highest_NQR_line_MHz": 3.25}, "Au1": {"Vzz_1e21_V_per_m2": 4.95, "asymmetry": 0.34, "Vzz_axis": "along a", "isotope": "197Au", "quadrupole_coupling_size_MHz": 65.5, "highest_NQR_line_MHz": 33.4}, "Au2": {"Vzz_1e21_V_per_m2": 10.3, "asymmetry": 0.12, "Vzz_axis": "along its bonds to Cu and Hf", "isotope": "197Au", "quadrupole_coupling_size_MHz": 136, "highest_NQR_line_MHz": 68.2}}}, "structure": {"cell": {"a": 4.34, "b": 6.617, "c": 12.81}, "sites": [["Hf", "2a", 0, 0, 0], ["Cu", "2d", 0.5, 0, 0.5], ["Cu", "4i", 0, 0, 0.3292], ["Cu", "4j", 0.5, 0, 0.1553], ["Au", "4h", 0, 0.2287, 0.5], ["Au", "8l", 0, 0.2593, 0.172]], "relaxed_in": "r²SCAN", "starting_structure": "a calculated one from the Alexandria database"}, "ground_state": {"method": "r²SCAN", "program": "dft", "energy_above_hull_meV_per_atom": 55, "magnetic_order": "none"}, "notes_on_the_results": {"notes": ["By Löwdin's projections in the DFT code, Au1's d orbitals hold 9.66 electrons, and dxy + dx²−y² − (dxz + dyz)/2 − dz² is +0.04, with z along the axis of Vzz; Au2's d orbitals hold 9.71 electrons, and dxy + dx²−y² − (dxz + dyz)/2 − dz² is +0.06, with z along the axis of Vzz. These counts move charge from anions to cations, so they compare only between sites with like neighbours, and to about 0.03 electron. A positive imbalance makes Vzz more positive, but uneven p orbitals, which aren't counted, often outweigh it.", "The gradient at Au1 and Au2 is less sure than the known error says. Those of linear gold(I) were 11 to 38% too small, and those of square-planar gold(III) up to 1.9 mm/s off, most of all where the measured one is near zero.", "At Hf, Cu1, Cu2 and Cu3, a coarser mesh of k-points may change the gradient by up to a quarter, or by 0.04 × 10²¹ V/m² where it is small.", "Where the asymmetry is near 1, Vzz's sign and axis say little."]}, "run_times": {"this_property": ["r²SCAN single point with electric field gradients (12 atoms, 1,080 k-points): 3.0 min on 4 vCPUs (Intel Xeon).", "r²SCAN single point with electric field gradients on a coarser k-mesh as a check (12 atoms, 480 k-points): 82 s on 4 vCPUs (Intel Xeon).", "r²SCAN single point (12 atoms, 480 k-points): 1.9 min on 4 vCPUs (Intel Xeon).", "Together these used 25 vCPU-minutes."]}}